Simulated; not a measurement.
{"step": "Si2H6* → 2 SiH3*", "covered_by": "CO*, 10 in the cell, or 8.6 a nm²", "face": "NiSi(111)", "about": "Part of a network of reactions for the thermal atomic layer deposition of NiSi on itself. The slab was cut from the crystal at rev-vdW-DF2's lattice (a = 5.156, b = 3.364, c = 5.600 Å), and is 8.2 Å thick, with its lowest 57% of atoms held and Ni and Si outermost. In rev-vdW-DF2 it had the lowest surface energy, by only 1 to 3%, of 39 endings of 9 low-index faces that aren't polar, each in its smallest cell, at chemical potentials midway between those of the film's equilibria with its two neighbouring solids. In rev-vdW-DF2's tests of this slab with Cl, CO and an adatom, a finer k-mesh than the energies' moved an energy of adsorption by up to 0.01 eV (0.8%), a wider cell (where the site was the same) by 0.009 eV (0.7%), and more held layers by 0.03 eV (2.3%), where the percentages are of those energies' mean size.", "method": "Plane-wave PAW DFT in our DFT code. rev-vdW-DF2 made the structures and vibrations, from starts that learned potentials proposed, and r²SCAN+rVV10, optB88-vdW and RPBE are single points on those structures. optB88-vdW is close kin to rev-vdW-DF2, so their agreement shows little. RPBE has no dispersion, so it binds large fragments too weakly, to the slab and to each other. A star marks what is adsorbed. Energies are electronic, with no zero-point energy unless they say so. PET-MAD ran with D3 dispersion. The slab is Ni42Si48, with its lowest 51 atoms held, in a cell of 1.16 nm² by 27.5 Å, with a dipole correction. Its k-mesh is 2×2 shifted for structures and 3×3 shifted for energies, which are extrapolated from a Gaussian smearing of 0.2 eV. Each energy had a search for lower electronic states. rev-vdW-DF2's also tested for a magnet, and the other methods have spin only where it found one. In a bond or a structure the slab's atoms are marked (s) and the layer's (l), and z is from the slab's highest atom under the layer alone. Atoms count as bonded within 1.22 times the sum of their covalent radii plus 0.1 Å, and hollows of different stacking aren't told apart. Wavenumbers are with the slab held still, so by the reduced mass the stretch of a bond to one of its atoms is too low, by up to about half where that atom is much the lighter. The layer is held still too, so the stretch of a heavy atom's bond to one of its light atoms can be several times too low. The layer's copies are spectators, and whatever the equation names is added to them. Every structure has that same count, which stay whole on the slab but are arranged anew, and its energy is taken against the layer alone, as its own search arranged it, which needn't be the lowest way. What is added can squeeze the spectators into the rest of a small cell, which can cost more than on a wide face at this coverage. Only a metal atom that is added, bare or in a complex, may bond to spectators, and not if one of its ligands is their like. Any other bond to one counts as another species, and so as another step. Whether such a layer would form, or last at a process's temperature, isn't tested here. Each reactant and product is at its lowest found, in a cell of its own with the whole layer. But Si2H6* was sought by landing the free molecule, so a lower form may lie behind a barrier. A path may pass through such a form, and the values still count from the given one.", "the_layer_alone_in_rev-vdW-DF2": {"copies_by_their_bonds": {"C to 1 Ni": 6, "C to 2 Si": 2, "C to 1 Ni and 3 Si; O to 1 Si": 2}, "it_rebuilds_the_face": "It moves atoms of the slab by up to about 0.8 Å."}, "search": "The learned potential PET-MAD began 36 scans and 80 guesses with the bonds half made, tried tops in 64 further arrangements of the spectators, and refined the lowest. DFT tried 1 of its lowest paths, and a lower one may exist. Moves between sites, of the spectators too, are taken to be faster than the step.", "known_errors": ["Against 15 barriers of small molecules on Ru, Rh, Ir and NiAl, derived from measurements (three are those of functionals that match molecular beams, one of them RPBE), the mean absolute error was 0.41 eV (46% of the mean size) in rev-vdW-DF2, 0.50 (55%) in r²SCAN+rVV10, 0.35 (39%) in optB88-vdW and 0.16 (18%) in RPBE. On average rev-vdW-DF2 put the 7 from the gas 0.56 eV (77%) too low, the 5 splittings on the surface 0.29 eV (31%) too low and the 3 recombinations 0.28 eV (22%) too high. In rev-vdW-DF2, 29 differences between them of over 0.2 eV (0.87 on average) were 58% off, and 86% had the right sign. So rev-vdW-DF2 missed our pass mark (0.2 eV and 25%, with differences under 50% off and 85% right in sign). RPBE met it. Trends between faces are barely tested. No measured case had a halogen, a precursor or a large ligand, or was on Mo or a silicide.", "That check is of clean faces. Among spectators only two values were checked, water's binding among O on Ru and CO's barrier to burning among O on Rh (with 0.44 of a layer, against the measured 0.5), and the mean absolute error was 0.18 eV (20% of the mean size) in rev-vdW-DF2, 0.33 (37%) in r²SCAN+rVV10, 0.18 (21%) in optB88-vdW and 0.27 (30%) in RPBE. These are too few for a pass.", "A lower arrangement may exist. A fragment that is no step's reactant has seldom had such a start.", "Of 161 random states and tops on covered faces, a search twice as long from another seed found one lower by over 0.1 eV for 29 (18%), by 1.12 eV at most, and only a higher one for 25. It found one for 1 of the 2 that had none.", "In 14 random cases with no spin in the narrower cells, VASP's r²SCAN+rVV10 gave the saddles' heights over their two ends within 0.008 eV of this program's on average (1.0% of their mean size), and 0.04 eV at worst."], "outcome": "The top is a saddle that was converged on DFT's forces, with a negative curvature along its mode. DFT relaxations from its two sides gave the structures before and after it. Those could stop at 0.05 eV/Å, so either may be a shelf and no true minimum. It's the highest point of a path of several stages, not all of which DFT followed.", "top_above_the_reactants_eV": {"covered": {"rev-vdW-DF2": 1.92, "r²SCAN+rVV10": 1.83, "optB88-vdW": 2.16, "RPBE": 3.04, "range": "1.21 eV, 54% of their mean size (0.33 eV without RPBE)"}, "clean": {"rev-vdW-DF2": 0.53, "r²SCAN+rVV10": 0.53, "optB88-vdW": 0.59, "RPBE": 0.62}}, "top_above_the_free_molecule_eV": {"covered": {"rev-vdW-DF2": 1.57, "r²SCAN+rVV10": 1.48, "optB88-vdW": 1.68, "RPBE": 3.35, "range": "1.87 eV, 93% of their mean size (0.20 eV without RPBE)", "signs": "agree"}, "clean": {"rev-vdW-DF2": 0.08, "r²SCAN+rVV10": -0.07, "optB88-vdW": 0.28, "RPBE": 1.0}}, "top_above_the_products_eV": {"covered": {"rev-vdW-DF2": 2.51, "r²SCAN+rVV10": 2.36, "optB88-vdW": 2.68, "RPBE": 3.01, "range": "0.65 eV, 25% of their mean size (0.32 eV without RPBE)"}, "clean": {"rev-vdW-DF2": 1.94, "r²SCAN+rVV10": 2.0, "optB88-vdW": 2.19, "RPBE": 2.18}}, "reaction_energy_eV": {"covered": {"rev-vdW-DF2": -0.59, "r²SCAN+rVV10": -0.53, "optB88-vdW": -0.51, "RPBE": 0.03, "range": "0.62 eV, 149% of their mean size (0.08 eV without RPBE)", "signs": "too near zero to tell"}, "clean": {"rev-vdW-DF2": -1.41, "r²SCAN+rVV10": -1.47, "optB88-vdW": -1.6, "RPBE": -1.56}}, "rise_of_the_top_from_the_clean_face_eV": {"rev-vdW-DF2": 1.49, "r²SCAN+rVV10": 1.55, "optB88-vdW": 1.4, "RPBE": 2.35, "range": "0.95 eV, 56% of their mean size (0.15 eV without RPBE)", "signs": "agree"}, "rates": {"about": "By transition-state theory, at kT/h over the highest in free energy of the top and the two sides, with no tunnelling, diffusion or count of equivalent paths. Where two fragments meet, a constant is per site, and is to be multiplied by both coverages. The adsorbate's atoms vibrate harmonically on a rigid slab, with imaginary modes and those under 50 cm⁻¹ raised to that, which understates the entropy of what is loosely bound. They leave out the layer's own vibrations and the entropy of its arrangements.", "°C": [200, 300, 400], "forward": {"rev-vdW-DF2_zero_point_change_to_the_top_eV": 0.06, "rev-vdW-DF2_prefactor_over_the_top_at_300_°C_per_s": "1.6e+10", "log10_rate_constant_per_s": {"rev-vdW-DF2": [-10.8, -7.2, -4.6], "r²SCAN+rVV10": [-9.8, -6.4, -4.0], "optB88-vdW": [-13.4, -9.4, -6.5], "RPBE": [-22.7, -17.0, -13.1], "range": [12.9, 10.6, 9.1], "range_without_RPBE": [3.6, 3.0, 2.5]}}, "backward": {"rev-vdW-DF2_zero_point_change_to_the_top_eV": 0.03, "rev-vdW-DF2_prefactor_over_the_top_at_300_°C_per_s": "5.4e+11", "log10_rate_constant_per_s": {"rev-vdW-DF2": [-15.2, -10.6, -7.3], "r²SCAN+rVV10": [-13.7, -9.3, -6.2], "optB88-vdW": [-17.1, -12.1, -8.6], "RPBE": [-20.6, -15.0, -11.1], "range": [6.9, 5.7, 4.9], "range_without_RPBE": [3.4, 2.8, 2.4]}}, "from_the_gas": {"about": "Of an ideal gas that is trapped at every collision, and then either leaves or takes this step, on 15 sites a nm². It assumes a free way to where the path begins, which may be a ready hole in the layer, so the real chance may be orders of magnitude lower.", "collisions_per_site_and_s_at_10_Pa": [10000.0, 9300.0, 8600.0], "log10_chance_per_collision_if_the_way_in_is_free": {"rev-vdW-DF2": [-23.2, -20.0, -17.8], "r²SCAN+rVV10": [-22.3, -19.3, -17.1], "optB88-vdW": [-24.4, -21.0, -18.6], "RPBE": [-42.2, -35.7, -31.1], "range": [19.9, 16.4, 14.0], "range_without_RPBE": [2.1, 1.7, 1.5]}}}, "in_rev-vdW-DF2": {"apart": {"Si2H6*": "it lies clear of the slab", "SiH3*": "Si to 1 Si"}, "along_the_path": {"before": {"eV_against_the_top_on_the_structures_mesh": -0.16, "parting_Si1–Si5_Å": 2.7, "bonded": "Si to 1 Ni; Si to 1 Ni and 1 Si"}, "top": {"eV_against_the_top_on_the_structures_mesh": 0.0, "parting_Si1–Si5_Å": 3.04, "bonded": "Si to 1 Ni and 1 Si (×2)"}, "after": {"eV_against_the_top_on_the_structures_mesh": -0.29, "parting_Si1–Si5_Å": 3.38, "bonded": "Si to 1 Si; Si to 1 Ni and 1 Si"}}, "at_the_top": {"bonds_to_the_slab_Å": {"Si1–Si(s)": [2.64], "Si1–Ni(s)": [2.7], "Si5–Ni(s)": [2.43], "Si5–Si(s)": [2.81]}, "own_bonds_Å": {"Si1–H2": 1.49, "Si1–H3": 1.49, "Si1–H4": 1.5, "Si5–H6": 1.49, "Si5–H7": 1.5, "Si5–H8": 1.49}, "bader_charge_e": 0.32, "bader_charges_e": {"Si1": 2.08, "H2": -0.63, "H3": -0.6, "H4": -0.65, "Si5": 1.99, "H6": -0.62, "H7": -0.64, "H8": -0.62}, "work_function_eV": {"the_layer_alone": 5.61, "with_it": 5.43}, "wavenumbers_cm-1": "3 146 176 186 196 222 423 481 485 520 541 595 831 867 874 926 969 1011 2098 2136 2144 2166 2186 2199", "to_the_nearest_spectators_Å": ["Si1–O(l) 2.53", "H7–C(l) 2.71", "H2–O(l) 2.83"], "structure_Å": "Si1 0.00 0.00 2.08; H2 0.12 1.44 2.41; H3 1.19 -0.77 2.54; H4 -1.09 -0.60 2.91; Si5 -2.99 0.56 2.03; H6 -3.23 -0.76 2.68; H7 -4.39 1.04 1.77; H8 -2.40 1.53 3.00; Si(s) -0.08 -1.21 -0.27; Ni(s) -1.66 0.47 0.00; Si(s) -3.72 -0.33 -0.54; O(l) 2.14 0.79 0.99; C(l) -7.03 0.93 1.17; O(l) -0.89 4.09 2.48"}}, "notes": ["Si2H6* is bound differently on the clean face (Si to 2 Ni and 1 Si; H to 1 Ni (×2)), so the two faces' values are of unlike states.", "In RPBE the reactant lies above the free molecule at this structure, so barriers and rates from that state mean little there."], "doubts": ["Some of these results are doubtful; see the notes after them."], "notes_on_the_results": {"doubts": ["Si2H6*, with the layer, moves an atom of the slab by about 0.85 Å, so it doesn't simply lie on the face as that was cut.", "In rev-vdW-DF2 3 of 5 starts of Si2H6* on the clean face didn't stay as they were. The lowest of those became SiH3SiH2* + H*, 0.91 eV below the given state, which may be short-lived.", "SiH3*, with the layer, moves an atom of the slab by about 0.78 Å, so it doesn't simply lie on the face as that was cut.", "On a rigid slab the saddle has no imaginary mode, so its lowest one is left out of the rates.", "The top, with the layer, moves an atom of the slab by about 0.92 Å, so it doesn't simply lie on the face as that was cut."]}, "run_times": ["a search for a fragment's layers with the learned potential PET-MAD (132 atoms): 4,384 s on 16 vCPUs (AMD EPYC).", "anneals by molecular dynamics, and relaxations with a learned potential, and not DFT (110 atoms): 133 s on one shared H100.", "relaxations with a learned potential, and not DFT (110 atoms): 2 s on one shared H100.", "rev-vdW-DF2 relaxation of a slab in our DFT code, 5 runs (110 atoms): 96 to 442 s each on 16 vCPUs (AMD EPYC, Intel Xeon).", "rev-vdW-DF2 single point on a slab in our DFT code, with a search for lower electronic states, 4 runs (110 to 118 atoms): 45 to 799 s each on 16 vCPUs (AMD EPYC, Intel Xeon).", "a search for a fragment's poses with the learned potential PET-MAD (98 atoms): 560 s on 16 vCPUs (AMD EPYC).", "a search for a step's saddles with the learned potential PET-MAD, 2 runs (98 to 118 atoms): 3,812 to 7,030 s each on 16 vCPUs (AMD EPYC).", "a search for a fragment's poses among spectators with the learned potential PET-MAD (118 atoms): 1,120 s on 16 vCPUs (AMD EPYC).", "rev-vdW-DF2 search for a saddle and its ends in our DFT code, with the learned potential PET-MAD choosing the steps (118 atoms): 12,003 s on 16 vCPUs (Intel Xeon).", "r²SCAN+rVV10 single point on a slab in our DFT code, with a search for lower electronic states, 2 runs (110 to 118 atoms): 196 to 211 s each on 16 vCPUs (AMD EPYC).", "optB88-vdW single point on a slab in our DFT code, with a search for lower electronic states, 2 runs (110 to 118 atoms): 102 to 198 s each on 16 vCPUs (AMD EPYC, Intel Xeon).", "RPBE single point on a slab in our DFT code, with a search for lower electronic states, 2 runs (110 to 118 atoms): 96 to 114 s each on 16 vCPUs (Intel Xeon).", "rev-vdW-DF2 force constants of an adsorbate by finite differences in our DFT code, 2 runs (118 atoms): 371 to 464 s each on 16 vCPUs (AMD EPYC)."]}